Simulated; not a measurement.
{"formula": "Ta3Mn4Al", "space_group": "P4/mmm", "property": "magnetic moments under pressure", "method": {"name": "r²SCAN, from cells of slightly less and more volume with the shape and atoms relaxed, at 0 K", "program": "dft", "known_error": "In our tests of r²SCAN on three strongly magnetic metals, the net moment's fall with pressure was within 12% of the measured one in two of them, but three times too small in YFe₂, and in 29 crystals whose d ln m/d ln V was 1 or more, another meta-GGA found no magnetic order in half, and typically differed by a factor of two in the rest."}, "notes": ["The values leave out spin–orbit coupling.", "The remaining notes are on the crystal's structure and ground state.", "r²SCAN can give a metal moments that are too large, or that the real one lacks, and can choose the wrong order.", "r²SCAN's large moments on Mn made several metals' volumes over 5% too large in our tests."], "values": {"log_moment_slope_with_log_volume": 0.96, "hydrostatic_bulk_modulus_GPa": 173}, "structure": {"cell": {"a": 3.059, "c": 12.466}, "sites": [["Ta", "1a", 0, 0, 0], ["Ta", "2g", 0, 0, 0.2432], ["Mn", "2h", 0.5, 0.5, 0.1227], ["Mn", "2h", 0.5, 0.5, 0.3764], ["Al", "1b", 0, 0, 0.5]], "relaxed_in": "r²SCAN", "starting_structure": "a calculated one from the Alexandria database"}, "ground_state": {"method": "r²SCAN", "program": "dft", "energy_above_hull_meV_per_atom": 68, "magnetic_order": "ferromagnetic"}, "notes_on_the_results": {"notes": ["With 2% less and more volume (steps of 0.02 in ln V), and the shape and atoms relaxed, in the same magnetic order, the pressure changes by +3.63 and −3.29 GPa, which is a bulk modulus of 173 GPa. Each 1% of volume changes a by 0.27% and c by 0.46%.", "The integral of the spin density's size, which is 1.02 μB per atom, changes by −1.90% when squeezed and by +1.95% when stretched, so d ln m/d ln V is 0.96. The net moment changes by −0.074 and +0.081 μB per formula unit."]}, "run_times": {"this_property": ["r²SCAN relaxation in a fixed cell, 5 runs (8 atoms, 768 k-points, spin-polarised): from 15 s to 19 s (both of those: 3 steps) on 16 vCPUs (AMD EPYC), summing to 84 s."]}}